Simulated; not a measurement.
{"fragment": "CH4", "formula": "CH4", "covered_by": "CH3*, 8 in the cell, or 8.2 a nm²", "face": "CsCl-type RuSi(110)", "about": "Part of a network of reactions for the thermal atomic layer deposition of RuSi on itself. The slab was cut from the crystal at rev-vdW-DF2's lattice (a = 2.931 Å), and is 6.3 Å thick, with its lowest 50% of atoms held and Ru and Si outermost. In rev-vdW-DF2 it had the lowest surface energy of 8 endings of 5 low-index faces that aren't polar, each in its smallest cell, at chemical potentials midway between those of the film's equilibria with its two neighbouring solids. In rev-vdW-DF2's tests of this slab with Cl, CO and an adatom, a finer k-mesh than the energies' moved an energy of adsorption by up to 0.03 eV (1.5%), a wider cell (where the site was the same) by 0.02 eV (1.1%), and more held layers by 0.04 eV (2.2%), where the percentages are of those energies' mean size. The film is taken to be this form of the crystal, though it may grow in another, or be amorphous.", "method": "Plane-wave PAW DFT in our DFT code. rev-vdW-DF2 made the structures and vibrations, from starts that learned potentials proposed, and r²SCAN+rVV10, optB88-vdW and RPBE are single points on those structures. optB88-vdW is close kin to rev-vdW-DF2, so their agreement shows little. RPBE has no dispersion, so it binds large fragments too weakly, to the slab and to each other. A star marks what is adsorbed. Energies are electronic, with no zero-point energy unless they say so. PET-MAD ran with D3 dispersion. The slab is Ru32Si32, with its lowest 32 atoms held, in a cell of 0.97 nm² by 25 Å, with a dipole correction. Its k-mesh is 2×2 shifted for structures and 3×3 for energies, which are extrapolated from a Gaussian smearing of 0.2 eV. Each energy had a search for lower electronic states. rev-vdW-DF2's also tested for a magnet, and the other methods have spin only where it found one. In a bond or a structure the slab's atoms are marked (s) and the layer's (l), and z is from the slab's highest atom under the layer alone. Atoms count as bonded within 1.22 times the sum of their covalent radii plus 0.1 Å, and hollows of different stacking aren't told apart. Wavenumbers are with the slab held still, so by the reduced mass the stretch of a bond to one of its atoms is too low, by up to about half where that atom is much the lighter. The layer is held still too, so the stretch of a heavy atom's bond to one of its light atoms can be several times too low. The layer's copies are spectators, and whatever the equation names is added to them. Every structure has that same count, which stay whole on the slab but are arranged anew, and its energy is taken against the layer alone, as its own search arranged it, which needn't be the lowest way. What is added can squeeze the spectators into the rest of a small cell, which can cost more than on a wide face at this coverage. Only a metal atom that is added, bare or in a complex, may bond to spectators, and not if one of its ligands is their like. Any other bond to one counts as another species, and so as another step. Whether such a layer would form, or last at a process's temperature, isn't tested here.", "the_layer_alone_in_rev-vdW-DF2": {"copies_by_their_bonds": {"C to 1 Ru": 4, "C to 1 Si": 4}, "it_rebuilds_the_face": "It moves atoms of the slab by up to about 0.8 Å."}, "known_errors": ["Against 9 binding energies of H, O and small molecules on Ru, Rh and Ir, derived from measurements, the mean absolute error was 0.33 eV (29% of the mean size) in rev-vdW-DF2, 0.49 (43%) in r²SCAN+rVV10, 0.33 (29%) in optB88-vdW and 0.29 (25%) in RPBE. In rev-vdW-DF2, all of them were too strong. RPBE's error is mostly that of NH₃ and two alkanes, which it binds too weakly or not at all. In rev-vdW-DF2, 7 differences between them of over 0.2 eV (0.61 on average) were 25% off, and 100% had the right sign. So rev-vdW-DF2 missed our pass mark (0.2 eV and 25%, with differences under 50% off and 85% right in sign). Trends between faces are barely tested. No measured case had a halogen, a precursor or a large ligand, or was on Mo or a compound.", "That check is of clean faces. Among spectators only two values were checked, water's binding among O on Ru and CO's barrier to burning among O on Rh (with 0.44 of a layer, against the measured 0.5), and the mean absolute error was 0.18 eV (20% of the mean size) in rev-vdW-DF2, 0.33 (37%) in r²SCAN+rVV10, 0.18 (21%) in optB88-vdW and 0.27 (30%) in RPBE. These are too few for a pass.", "A lower arrangement may exist. A fragment that is no step's reactant has seldom had such a start.", "Of 161 random states and tops on covered faces, a search twice as long from another seed found one lower by over 0.1 eV for 29 (18%), by 1.12 eV at most, and only a higher one for 25. It found one for 1 of the 2 that had none.", "In 14 random cases with no spin in the narrower cells, VASP's r²SCAN+rVV10 gave the saddles' heights over their two ends within 0.008 eV of this program's on average (1.0% of their mean size), and 0.04 eV at worst."], "search": "The learned potential PET-MAD relaxed 128 starts, and then 64 changes to the lowest. Some were set aside, as two spectators came within bonding distance (2 starts). Another learned potential relaxed the lowest again. DFT relaxed 5 of the proposed structures.", "reaction": "CH4(g) → CH4*", "its_energy_eV": {"covered": {"rev-vdW-DF2": -0.14, "r²SCAN+rVV10": -0.15, "optB88-vdW": -0.19, "RPBE": 0.06, "range": "0.25 eV, 185% of their mean size (0.05 eV without RPBE)", "signs": "differ, but only by RPBE's"}, "clean": {"rev-vdW-DF2": -0.13, "r²SCAN+rVV10": -0.15, "optB88-vdW": -0.16, "RPBE": 0.08}}, "rise_from_the_clean_face_eV": {"rev-vdW-DF2": -0.02, "r²SCAN+rVV10": 0.01, "optB88-vdW": -0.03, "RPBE": -0.02, "range": "0.04 eV, of values near zero (0.04 eV without RPBE)", "signs": "too near zero to tell"}, "in_rev-vdW-DF2": {"bonded": "it lies clear of the slab", "bonded_on_the_clean_face": "no bond to the slab", "bonds_to_the_slab_Å": "none, and the nearest contact is 4.72 Å", "own_bonds_Å": {"C1–H2": 1.1, "C1–H3": 1.1, "C1–H4": 1.1, "C1–H5": 1.1}, "bader_charge_e": -0.0, "bader_charges_e": {"C1": -0.01, "H2": 0.0, "H3": 0.01, "H4": -0.0, "H5": -0.01}, "work_function_eV": {"the_layer_alone": 4.51, "with_it": 4.47}, "wavenumbers_cm-1": "14i 53 57 83 90 105 1286 1290 1296 1507 1509 2944 3048 3052 3060", "to_the_nearest_spectators_Å": ["H4–H(l) 2.35", "H5–H(l) 2.52", "H2–H(l) 2.57"], "structure_Å": "C1 0.00 0.00 4.35; H2 -0.63 0.88 4.14; H3 -0.08 -0.26 5.42; H4 -0.35 -0.85 3.75; H5 1.05 0.22 4.11; H(l) -0.48 -2.17 1.81; H(l) 2.48 -0.69 2.24; H(l) -1.78 0.90 1.85"}, "notes_on_the_results": {"doubts": ["CH4*, with the layer, moves an atom of the slab by about 0.82 Å, so it doesn't simply lie on the face as that was cut."]}, "run_times": ["a search for a fragment's layers with the learned potential PET-MAD (120 atoms): 3,605 s on 16 vCPUs (AMD EPYC).", "anneals by molecular dynamics, and relaxations with a learned potential, and not DFT (96 atoms): 115 s on one shared H100.", "relaxations with a learned potential, and not DFT, 2 runs (96 to 101 atoms): 1 to 2 s each on one shared H100.", "rev-vdW-DF2 relaxation of a slab in our DFT code, 9 runs (96 to 101 atoms): 44 to 338 s each on 16 vCPUs (AMD EPYC, Intel Xeon).", "rev-vdW-DF2 single point on a slab in our DFT code, with a search for lower electronic states, 4 runs (96 to 101 atoms): 20 to 435 s each on 16 vCPUs (AMD EPYC, Intel Xeon).", "a search for a fragment's poses with the learned potential PET-MAD (69 atoms): 123 s on 16 vCPUs (AMD EPYC).", "a search for a fragment's poses among spectators with the learned potential PET-MAD (101 atoms): 614 s on 16 vCPUs (Intel Xeon).", "r²SCAN+rVV10 single point on a slab in our DFT code, with a search for lower electronic states, 2 runs (96 to 101 atoms): 84 to 246 s each on 16 vCPUs (AMD EPYC, Intel Xeon).", "optB88-vdW single point on a slab in our DFT code, with a search for lower electronic states, 2 runs (96 to 101 atoms): 124 to 133 s each on 16 vCPUs (Intel Xeon).", "RPBE single point on a slab in our DFT code, with a search for lower electronic states, 2 runs (96 to 101 atoms): 34 to 45 s each on 16 vCPUs (AMD EPYC, Intel Xeon).", "rev-vdW-DF2 force constants of an adsorbate by finite differences in our DFT code (101 atoms): 314 s on 16 vCPUs (AMD EPYC)."]}